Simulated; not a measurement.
{"formula": "AgCuAl2O4", "space_group": "P-6m2", "property": "point defect", "of": {"defect": "Mg on Al's site"}, "method": {"name": "r²SCAN supercell at one k-point, searched from several starting structures in PBEsol, corrected for its size, and set against HSE06's band edges", "program": "VASP 6.6.1, with our DFT code for the band edges and the permittivity, and pydefect 0.10.1 for the correction", "known_error": "Twenty-four acceptors' levels were 0.26 eV from measured ones on average, and mostly too deep; formation energies were 0.5 eV off for Schottky and Frenkel pairs, nearly all in halides, and a like calculation of neutral oxygen vacancies was 0.8 eV off."}, "notes": ["Charges from +1 to −1 were calculated, in a supercell of 96 atoms whose images lie 9.9 Å apart. There, at one mean-value k-point, away from Γ, VASP relaxed six defect structures with PBEsol, and then, with r²SCAN, the best at each charge that the defect held. A relaxation stops, often at its first step in the second functional, once it is predicted to gain under 4 meV more in the first or 8 meV in the second, and that gain is counted. One that runs out of steps may have up to 50 meV left. The size correction (after Kumagai and Oba) uses a static permittivity of 7.4 to 10.7 by axis.", "Only the nearest neighbours are listed, so longer bonds may be left out.", "The remaining notes are on the crystal's structure and ground state.", "r²SCAN binds monovalent Cu in oxides too weakly against divalent Cu and the metal, by about 0.1 eV for each Cu atom in our test against measurement. So it makes Cu₂O unstable against CuO and Cu, though the real one is stable.", "r²SCAN puts Cu's and Ag's filled d levels too high, so such a compound's gap is typically 0.8 to 1.5 eV too narrow, and can close."], "caution": "Some of these results are doubtful; see the notes after them.", "structure": {"cell": {"a": 2.864, "c": 11.775}, "sites": [["Ag", "1a", 0, 0, 0], ["Cu", "1d", "1/3", "2/3", 0.5], ["Al", "2i", "2/3", "1/3", 0.2606], ["O", "2g", 0, 0, 0.1794], ["O", "2h", "1/3", "2/3", 0.3421]], "relaxed_in": "r²SCAN", "starting_structure": "a calculated one from the Open Quantum Materials Database"}, "values": {"host_band_gap_eV": 2.34, "stable_charges": [0, -1], "further_charges_may_be_stable": true, "transition_levels": [{"charges": "0/-1", "above_valence_band_eV": null, "below_conduction_band_eV": null}], "formation_energy_with_fermi_level_at_valence_band_top_eV": {"0": null, "-1": 1.3}, "formation_energy_with_fermi_level_in_mid_gap_eV": 0.13, "growth_for_these_energies": {"favours_the_defect": "most", "chemical_potentials_from_elements_at_0_K_eV": {"Mg": -5.14, "Al": -6.62}, "in_equilibrium_with": ["the phases into which the crystal would decompose, in its place", "elemental Ag", "O₂ gas at 1000 K and 1 bar", "solid CuO from the Materials Project", "solid MgAl₂O₄ from the Materials Project"]}}, "ground_state": {"method": "r²SCAN", "program": "our DFT code", "energy_above_hull_meV_per_atom": 27, "magnetic_order": "none"}, "notes_on_the_results": {"notes": ["Aligned by the mean electrostatic potential, HSE06's valence-band top lies 0.83 eV below r²SCAN's, and its conduction-band bottom 0.20 eV above r²SCAN's, whose gap is 1.31 eV with the supercell's settings. Unless it is said below, a deep level stays put while those edges move, so its depth changes by that edge's shift.", "The level (0/−1) isn't settled: at a charge of 0, no state was found that holds its hole, but with a calculated band mass of 6.1 free-electron masses that would be bound too tightly for a hydrogen-like model. It isn't known whether the defect can turn positive.", "At a charge of −1, it has 6 O at 2.03 Å, where Al had 6 O at 1.91 Å.", "These energies put the crystal 27 meV per atom above its competing phases of other formulas, which is within the functional's error, so it is taken as level with them, which narrows the chemical potentials' range or fixes them.", "These further numbers aren't settled. With a calculated band mass of 6.1 free-electron masses, a hydrogen-like model would bind the hole at a charge of 0 by roughly 0.93 eV, though it doesn't hold for so tight an orbit.", "These numbers aren't settled, and are only for information. With the Fermi level at the valence-band top, the formation energy came out at 1.05 eV or less at a charge of 0. A bound isn't a run's energy, but that of the next charge with a weakly bound carrier added.", "O₂ is taken as no richer than at 1000 K and 1 bar, and all else is at 0 K. With the Fermi level less than 1.04 eV below the conduction-band bottom its energy is below zero, so it would form until it had pushed the Fermi level back."]}, "run_times": {"this_property": ["Our DFT code, r²SCAN single point (8 atoms, 128 k-points): 7 s on 4 vCPUs (AMD EPYC).", "Our DFT code, HSE06 single point with band energies (8 atoms, 300 k-points, bands at 4 k-points): 55 s on 16 vCPUs (AMD EPYC).", "Our DFT code, r²SCAN single point with band energies (8 atoms, 300 k-points, bands at 4 k-points): 6 s on 4 vCPUs (AMD EPYC).", "Our DFT code, r²SCAN DFPT Γ-point phonons, permittivity and Born charges with their ground state (8 atoms, 300 k-points, further k-points of its own for the field's response): 18 s on 16 vCPUs (AMD EPYC).", "pydefect, finite-size charge corrections, 5 runs: 2 to 3 s each on 4 vCPUs (AMD EPYC), summing to 13 s.", "Its runs, timed or not, include those on the perfect crystal, and any on an element, but not those behind its hull of competing phases."]}}